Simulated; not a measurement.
{"material": "amorphous SiO₂/largely crystalline HfO₂ with an oxide layer of 75% Li and 25% Y", "family": "dipole layers between amorphous silica and largely crystalline hafnia", "design": {"dopant": "Y", "codopant": "Li", "share": 75}, "added_cations_1e14_per_cm2": {"Li": 5.44, "Y": 1.81}, "method": "Learned potentials made this structure. NEP89 quenched the two films, and PET-MAD relaxed them, and then, with every mass set to 25 u, melted the middle of the stack at 5000 K, held it at 3200 K for 4.5 ps, cooled it to 1400 K in 9 ps and then to 100 K, and relaxed it. r²SCAN at 500 eV (PAW, Γ point, dipole correction) then relaxed it for up to 12 steps, towards 0.12 eV/Å. Atoms tagged 0 stayed where the potentials put them, and those tagged 2 moved as one body. The undoped stacks' and crystalline oxides' values were calculated beforehand in the DFT code, with the same PAW files. A threshold shift is the vacuum step of a blank, which is the same stack with a layer of HfO₂, less this stack's.", "check_against_measurements": "This method missed its check: for six elements, differences between mean shifts were 0.32 V off, where 0.25 was allowed and predicting no change gives 0.44. That supports a large change's direction, and not its size. The other quantities are unchecked. No measured shift was compared for Li. Measured with Y alone, in other stacks: −0.14 V for 0.1 nm of its oxide, and −0.22 V for 0.7 nm (Zheng et al., IEEE Transactions on Electron Devices, 2022).", "limits": "There is no silicon channel, gate metal or fixed charge, and the layer was put at the interface by hand. The potentials have no explicit long-range electrostatics. PET-MAD's energies favour large dipoles more than r²SCAN's do, so it probably exaggerates differences between layers. The slab's free faces can set its gap. The melt's height is fixed by an assumed volume for each oxide, which the added thickness mostly repeats.", "note": "This is one small glass. Its step scatters from glass to glass by 0.6 to 1.2 V, depending on the layer, so only the mean of many is a prediction. A state's shares are as the DFT code divides it among the atoms, and another division would give other shares.", "zero_of_the_shifts": "The blank only adds HfO₂ to HfO₂, which should shift nothing, yet its vacuum step lies 0.26 ± 0.05 V from that of the stack with no layer, for an unknown cause. So the zero of these shifts is unsure by about that much, and those from the blank were mostly more negative than the measured ones.", "threshold_shift_of_all_cells_V": {"mean": -0.751, "standard_error": 0.082, "cells": 127, "mean_from_the_stack_with_no_layer": -0.49}, "r2SCAN": {"vacuum_step_hafnia_less_silica_eV": 0.651, "slab_gap_eV": 3.245, "highest_filled_state_shares": {"Si": 0.0, "O": 0.95, "Hf": 0.05, "Li": 0.0, "Y": 0.0}, "lowest_empty_state_shares": {"Si": 0.32, "O": 0.6, "Hf": 0.0, "Li": 0.07, "Y": 0.0}, "threshold_shift_V": -2.429, "largest_force_left_eV_per_angstrom": 0.09, "dopants": {"Li": {"effective_coordination_number": 3.07, "oxygen_bond_angstrom": 1.935, "share_of_its_oxygens_on_Si": 0.61, "share_of_its_oxygens_on_Hf": 0.67}, "Y": {"effective_coordination_number": 5.36, "oxygen_bond_angstrom": 2.246, "share_of_its_oxygens_on_Si": 0.2, "share_of_its_oxygens_on_Hf": 0.9}}, "Si_O_Si_bridges": 40, "oxygens_on_one_Si": 15, "O_O_bonds": 0}, "structure_from_the_learned_potentials": {"cell_angstrom": [10.5, 10.5, 28.0], "elements": "Si O O Si O O O O O O O O O O Si O O O O Si O Si O Si O O O Si O O Si O Si Si O O O O O Si O O Si Si Si Si Si O O O O O O Si Si O O O Si Si Si Si O O O O O O Si Si O O O O O Hf O O Hf Hf O O O Hf Hf O Hf O Hf O O Hf O O O O O O O O O O Hf Hf O Hf O Hf Hf Hf O O Hf O O O O O O O O Hf O O O O O O Hf O O Hf O Hf Hf O Hf O Hf Hf Hf O O O O O Li O Li O O Li Y O Y Li Li Li", "tags": "01100000110010110111111101010010011001101110101111100110110000110000011012222112121222122211122222122121112111112111221112112121122211112221212211111111111111", "positions_angstrom": [[5.218, 5.362, 7.997], [10.18, 7.555, 15.762], [3.045, 3.414, 10.053], [4.324, 3.213, 6.108], [1.137, 1.319, 5.924], [6.629, 0.207, 6.126], [0.399, 10.289, 8.078], [4.559, 6.758, 7.438], [0.6, 2.691, 10.126], [9.403, 3.979, 11.897], [2.836, 3.386, 5.466], [2.194, 7.564, 6.654], [0.718, 8.317, 10.076], [7.838, 1.337, 8.244], [1.994, 2.438, 9.312], [4.716, 4.335, 11.866], [4.456, 1.588, 6.237], [8.975, 9.586, 9.447], [8.007, 4.582, 14.026], [4.129, 3.019, 11.186], [5.438, 5.498, 9.589], [3.901, 10.341, 9.247], [4.423, 10.236, 10.797], [2.936, 1.873, 13.824], [0.028, 6.51, 5.506], [7.624, 9.506, 14.713], [10.154, 7.907, 7.659], [1.491, 9.903, 14.762], [5.563, 3.87, 5.232], [4.366, 4.037, 7.531], [0.412, 1.682, 16.756], [4.326, 9.26, 6.285], [7.028, 4.199, 5.934], [8.823, 5.306, 8.95], [4.725, 9.5, 13.596], [3.38, 8.829, 8.65], [7.637, 2.713, 6.142], [4.947, 6.924, 11.919], [5.121, 7.711, 16.106], [1.472, 2.885, 6.203], [8.701, 6.552, 9.811], [6.194, 1.095, 12.723], [7.772, 5.336, 15.509], [0.607, 7.782, 6.336], [9.576, 2.999, 10.599], [0.201, 0.11, 6.457], [5.755, 0.742, 11.228], [2.165, 0.427, 13.651], [8.727, 3.806, 9.449], [5.325, 2.149, 10.499], [3.456, 2.025, 12.265], [1.792, 2.91, 7.794], [9.182, 0.542, 6.145], [5.546, 5.62, 11.265], [8.195, 0.492, 9.62], [9.522, 5.233, 7.555], [1.841, 7.944, 17.825], [2.682, 0.927, 9.258], [10.381, 8.952, 8.891], [7.81, 1.194, 6.642], [5.103, 0.162, 6.678], [3.623, 8.076, 7.225], [8.896, 1.543, 10.67], [6.888, 10.498, 10.392], [5.194, 0.178, 8.286], [0.514, 9.245, 5.621], [6.644, 5.122, 7.229], [0.252, 3.848, 5.729], [9.777, 5.136, 5.968], [8.45, 5.193, 12.553], [7.095, 5.272, 11.668], [8.309, 4.967, 5.246], [1.234, 5.435, 16.911], [5.43, 8.375, 20.943], [5.431, 5.656, 20.759], [1.933, 6.91, 22.34], [1.932, 5.657, 20.759], [5.49, 2.736, 17.633], [9.073, 5.386, 18.61], [5.428, 1.655, 22.332], [5.548, 10.336, 16.714], [3.678, 0.362, 22.697], [4.168, 9.502, 18.907], [7.179, 9.493, 21.229], [0.18, 4.248, 21.246], [1.927, 3.13, 20.95], [3.67, 8.464, 17.302], [7.176, 2.802, 22.766], [8.927, 1.655, 22.335], [8.93, 3.133, 20.954], [7.659, 6.892, 15.191], [2.211, 4.693, 15.394], [1.97, 3.08, 14.174], [7.179, 8.057, 22.763], [1.923, 0.406, 20.746], [8.934, 5.661, 20.765], [8.926, 0.408, 20.746], [1.932, 8.377, 20.942], [8.822, 4.667, 16.589], [0.177, 2.802, 22.768], [5.428, 0.404, 20.745], [0.885, 0.351, 15.954], [3.68, 4.245, 21.239], [1.98, 2.499, 18.894], [0.333, 4.174, 19.151], [5.043, 4.766, 17.873], [3.681, 8.058, 22.761], [1.947, 5.992, 18.627], [7.451, 2.907, 16.9], [9.148, 8.125, 14.288], [7.204, 4.536, 18.881], [7.054, 1.859, 15.264], [5.43, 6.909, 22.342], [10.429, 9.496, 19.179], [2.651, 6.14, 14.225], [3.524, 1.464, 18.506], [7.176, 0.36, 22.702], [3.683, 5.613, 22.714], [4.196, 1.632, 14.804], [2.651, 8.966, 15.406], [0.242, 9.305, 13.905], [3.681, 9.493, 21.225], [6.424, 4.722, 16.177], [9.388, 2.012, 16.401], [7.181, 5.614, 22.719], [3.876, 4.389, 16.323], [8.931, 8.38, 20.951], [0.304, 1.396, 18.388], [8.942, 0.318, 18.675], [5.43, 3.129, 20.947], [0.188, 5.614, 22.722], [1.926, 1.655, 22.333], [7.478, 1.676, 18.473], [5.443, 0.713, 18.577], [5.813, 0.243, 14.644], [8.422, 7.136, 17.924], [0.182, 9.495, 21.227], [0.175, 0.36, 22.702], [8.933, 6.912, 22.347], [10.304, 8.149, 17.681], [7.179, 4.247, 21.244], [8.972, 9.715, 17.017], [3.678, 2.803, 22.763], [0.185, 8.058, 22.761], [9.166, 6.646, 12.748], [1.639, 2.748, 16.829], [9.737, 7.458, 11.043], [3.956, 6.557, 18.173], [2.432, 7.818, 10.098], [7.136, 9.715, 19.045], [3.33, 4.19, 19.049], [8.672, 0.507, 15.463], [7.05, 8.517, 16.895], [0.089, 6.713, 19.065], [4.297, 7.458, 14.081], [3.475, 10.201, 12.469], [6.914, 2.771, 13.646], [3.937, 2.394, 16.544]]}, "structure_after_r2SCAN": {"cell_angstrom": [10.5, 10.5, 28.0], "elements": "Si O O Si O O O O O O O O O O Si O O O O Si O Si O Si O O O Si O O Si O Si Si O O O O O Si O O Si Si Si Si Si O O O O O O Si Si O O O Si Si Si Si O O O O O O Si Si O O O O O Hf O O Hf Hf O O O Hf Hf O Hf O Hf O O Hf O O O O O O O O O O Hf Hf O Hf O Hf Hf Hf O O Hf O O O O O O O O Hf O O O O O O Hf O O Hf O Hf Hf O Hf O Hf Hf Hf O O O O O Li O Li O O Li Y O Y Li Li Li", "tags": "01100000110010110111111101010010011001101110101111100110110000110000011012222112121222122211122222122121112111112111221112112121122211112221212211111111111111", "positions_angstrom": [[5.218, 5.362, 7.997], [9.937, 7.202, 15.601], [3.064, 3.359, 10.03], [4.324, 3.213, 6.108], [1.137, 1.319, 5.924], [6.629, 0.207, 6.126], [0.399, 10.289, 8.078], [4.559, 6.758, 7.438], [0.667, 2.484, 10.192], [9.392, 3.744, 11.953], [2.836, 3.386, 5.466], [2.194, 7.564, 6.654], [0.79, 8.406, 10.066], [7.838, 1.337, 8.244], [2.015, 2.377, 9.299], [4.756, 4.1, 11.887], [4.456, 1.588, 6.237], [8.93, 9.527, 9.366], [7.673, 4.219, 13.888], [4.065, 2.837, 11.196], [5.361, 5.422, 9.585], [3.899, 10.313, 9.216], [4.372, 10.064, 10.75], [2.586, 1.517, 13.651], [0.028, 6.51, 5.506], [7.207, 9.136, 14.606], [10.154, 7.907, 7.659], [1.111, 9.516, 14.454], [5.563, 3.87, 5.232], [4.366, 4.037, 7.531], [0.006, 1.201, 16.556], [4.326, 9.26, 6.285], [7.028, 4.199, 5.934], [9.164, 5.228, 9.075], [4.39, 9.147, 13.456], [3.38, 8.829, 8.65], [7.637, 2.713, 6.142], [4.934, 6.675, 11.937], [4.724, 7.258, 15.964], [1.472, 2.885, 6.203], [9.266, 6.414, 10.012], [5.983, 0.82, 12.734], [7.412, 4.92, 15.403], [0.607, 7.782, 6.336], [9.646, 2.82, 10.646], [0.201, 0.11, 6.457], [5.674, 0.552, 11.211], [1.831, 0.071, 13.367], [8.984, 3.701, 9.431], [5.247, 1.961, 10.492], [3.271, 1.821, 12.166], [1.792, 2.91, 7.794], [9.182, 0.542, 6.145], [5.54, 5.402, 11.242], [8.153, 0.421, 9.595], [9.522, 5.233, 7.555], [1.444, 7.447, 17.677], [2.695, 0.886, 9.19], [10.381, 8.952, 8.891], [7.81, 1.194, 6.642], [5.103, 0.162, 6.678], [3.623, 8.076, 7.225], [8.879, 1.414, 10.664], [6.856, 10.394, 10.367], [5.194, 0.178, 8.286], [0.514, 9.245, 5.621], [6.644, 5.122, 7.229], [0.252, 3.848, 5.729], [9.777, 5.136, 5.968], [8.332, 4.894, 12.525], [7.121, 5.047, 11.45], [8.309, 4.967, 5.246], [0.841, 4.961, 16.742], [5.026, 7.788, 20.761], [5.027, 5.069, 20.576], [1.53, 6.323, 22.158], [1.528, 5.07, 20.576], [5.071, 2.28, 17.517], [8.721, 4.865, 18.466], [5.024, 1.068, 22.15], [5.124, 9.861, 16.593], [3.274, -0.225, 22.514], [3.752, 8.986, 18.755], [6.775, 8.905, 21.047], [-0.224, 3.66, 21.064], [1.524, 2.543, 20.768], [3.241, 8.009, 17.141], [6.773, 2.215, 22.584], [8.523, 1.068, 22.152], [8.526, 2.546, 20.771], [7.351, 6.486, 15.095], [1.842, 4.278, 15.216], [1.573, 2.697, 13.96], [6.775, 7.469, 22.58], [1.52, -0.181, 20.563], [8.53, 5.074, 20.582], [8.523, -0.179, 20.563], [1.528, 7.79, 20.76], [8.455, 4.187, 16.437], [-0.226, 2.214, 22.585], [5.024, -0.183, 20.562], [0.332, -0.008, 15.526], [3.276, 3.658, 21.056], [1.561, 1.962, 18.713], [-0.087, 3.585, 18.96], [4.627, 4.291, 17.729], [3.278, 7.471, 22.579], [1.578, 5.481, 18.465], [7.051, 2.481, 16.892], [8.802, 7.796, 14.246], [6.847, 3.969, 18.696], [6.646, 1.461, 15.23], [5.027, 6.321, 22.159], [9.995, 8.966, 19.012], [2.36, 5.721, 14.059], [3.126, 0.96, 18.328], [6.773, -0.227, 22.519], [3.279, 5.026, 22.531], [3.781, 1.223, 14.687], [2.242, 8.64, 15.223], [-0.051, 8.814, 13.531], [3.277, 8.906, 21.043], [6.047, 4.332, 16.059], [8.942, 1.545, 16.422], [6.777, 5.026, 22.537], [3.481, 3.928, 16.163], [8.527, 7.792, 20.769], [-0.001, 0.756, 18.152], [8.547, -0.186, 18.488], [5.026, 2.542, 20.765], [-0.216, 5.027, 22.54], [1.523, 1.068, 22.151], [7.032, 1.147, 18.392], [5.03, 0.231, 18.448], [5.44, -0.15, 14.583], [8.052, 6.605, 17.758], [-0.222, 8.908, 21.045], [-0.229, -0.227, 22.52], [8.529, 6.325, 22.165], [9.91, 7.621, 17.554], [6.776, 3.66, 21.062], [8.58, 9.203, 16.832], [3.274, 2.215, 22.58], [-0.219, 7.471, 22.578], [9.02, 6.322, 12.811], [1.233, 2.26, 16.634], [10.101, 7.431, 11.395], [3.565, 6.086, 18.018], [2.475, 7.836, 10.096], [6.757, 9.163, 18.853], [2.914, 3.678, 18.859], [8.197, 0.146, 15.364], [6.639, 8.039, 16.817], [-0.276, 6.173, 18.932], [3.979, 7.094, 13.954], [3.264, 9.925, 12.309], [6.592, 2.445, 13.668], [3.515, 1.951, 16.418]]}, "run_times": ["melt and quench of 2 cells with the learned potential PET-MAD, 64 runs (158 atoms): 1,985 to 5,179 s each on 4 vCPUs (AMD EPYC, Intel Xeon).", "r²SCAN relaxation, 127 runs (158 atoms): 90 to 595 s each on 16 vCPUs (AMD EPYC, Intel Xeon).", "HSE06 single point, 4 runs (158 atoms): 403 to 1,016 s each on 16 vCPUs (AMD EPYC, Intel Xeon)."]}